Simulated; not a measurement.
{"material": "amorphous Ge₃₇Sb₁₉Se₄₄", "nominal_atomic_percent": {"Ge": 37.0, "Sb": 19.0, "Se": 44.0}, "how_its_cells_were_made": "A learned potential (a NEP) cooled 6 melts of about 100 atoms (starting temperature 1200 K) at 0.7 K/ps, under 0.3 GPa, and another, PET-MAD, annealed them. VASP, in r²SCAN+rVV10 without spin, then relaxed each glass's atoms and volume at 0 K. The melts were cooled under a load, which was chosen to bring six trial glasses near their measured densities. So fast a quench leaves more disorder than a real glass has, and the composition may really crystallise or unmix.", "cells": 6, "density": {"method": "The volume that VASP's r²SCAN+rVV10 gave after the learned potential's quench.", "known_error": "It was about 4% under the measured density in 32 chalcogenide glasses and films.", "g_per_cm3": 5.02}, "thermal_conductivity": {"method": "Calculated by the harmonic theory of Allen and Feldman, in r²SCAN+rVV10 without spin, by our plane-wave PAW DFT code. That relaxed each cell's atoms again at its volume, to 0.003 eV/Å, and found its force constants by perturbation theory, at 300 eV and Γ. They were interpolated to 4×4×4 wavevectors, with the long-ranged forces of the Born charges. Those forces are left out in cells 1 and 5, where the filled and empty levels at that k-point, which may be a defect's, lie within 0.5 eV, and the levels there are smeared by 0.05 eV. A mode's diffusivity sums its couplings to the others by the heat flux, and we gave that sum's delta function a Gaussian's standard deviation of 0.37 to 0.41 meV, which is four spacings of the lower half of the modes. The modes have Bose–Einstein statistics, and the structure is frozen at every temperature. Anharmonicity, the long free paths of sound waves, any electrons' heat and a film's interfaces are left out.", "known_error": "It usually reads low, and it failed its check on changes. For about 35 chalcogenide glasses and films at room temperature, it gave a median of about 0.75 of the measured value, and 0.6 to 1.15 for eight in ten. Most bulk selenides read about 0.7, as did Ge₂Sb₂Te₅, the best-measured film, while one laboratory's films and two Te-rich glasses mostly read high. It followed the changes among bulk Ge–Ga–Se glasses, but among like tellurides it did worse than assuming none. Other temperatures are unchecked, and many such glasses soften or crystallise below 600 K.", "numerical_tests": "In tests on about ten chalcogenide cells, another k-point moved the value at 300 K by up to 4%, and the recommended 500 eV by about 1% at most. Leaving out the Born charges' forces lowered it by 2 to 6%. VASP's force constants, with our own sum, gave 7% more in one cell. Twice the atoms moved GeSe₂'s by −1 ± 3%.", "at_300_k_w_per_m_k": 0.175, "its_standard_error_over_the_cells": 0.002, "by_cell_at_300_k_w_per_m_k": {"1": 0.172, "2": 0.17, "3": 0.179, "4": 0.183, "5": 0.174, "6": 0.174}, "thermal_diffusivity_at_300_k_mm2_per_s": 0.124, "by_temperature_w_per_m_k": {"100 K": 0.158, "150 K": 0.168, "200 K": 0.172, "250 K": 0.174, "300 K": 0.175, "400 K": 0.176, "500 K": 0.177, "600 K": 0.177}}, "minimum_thermal_conductivity": {"method": "Cahill and Pohl's formula, for comparison, with the speeds of sound from Voigt's averages of VASP's r²SCAN+rVV10 elastic constants. For those a learned potential proposed how the ions follow a strain.", "known_error": "It reads high. For about 35 chalcogenides, the value at 300 K was a median 1.3 times the measured one, and 1.1 to 2.1 for eight in ten. Such cells' Young's moduli average about 14% under the measured ones, so the speeds are probably a little low.", "longitudinal_and_transverse_speeds_km_per_s": [2.74, 1.52], "at_300_k_w_per_m_k": 0.34, "at_high_temperature_w_per_m_k": 0.35}, "thermodynamics": {"method": "Our harmonic sums over the same r²SCAN+rVV10 modes of our DFT code, at constant volume.", "known_error": "They weren't checked against measurements. They leave out anharmonicity, expansion, the glass transition and the configurational entropy.", "heat_capacity_j_per_g_k": {"100 K": 0.21, "150 K": 0.248, "200 K": 0.266, "250 K": 0.276, "300 K": 0.281, "400 K": 0.287, "500 K": 0.289, "600 K": 0.291}, "vibrational_entropy_at_300_k_j_per_k_and_mole_of_atoms": 41.2, "zero_point_energy_mev_per_atom": 25.4}, "vibrations": {"method": "Our sums over the same harmonic r²SCAN+rVV10 modes and Allen–Feldman diffusivities of our DFT code, with the cells pooled. A participation ratio is 1 where all atoms share a mode's energy equally.", "known_error": "They weren't checked against measurements. In four cells of various glasses, VASP's wavenumbers agreed within about 5 cm⁻¹ (root mean square). So small a cell describes the lowest band poorly, and overstates a localised mode's participation ratio.", "columns": ["per cent of the modes", "their mean diffusivity in mm²/s", "per cent of the conductivity at 300 K", "their mean participation ratio at Γ", "per cent of the infrared intensity at Γ, by the Born charges of cells 2, 3, 4 and 6"], "by_wavenumber_per_cm": {"0 to 20": [1.5, 0.636, 7.9, 0.25, 0.5], "20 to 40": [7.1, 0.334, 20.0, 0.45, 2.6], "40 to 60": [10.9, 0.24, 22.0, 0.47, 3.4], "60 to 80": [12.3, 0.185, 19.0, 0.48, 6.0], "80 to 100": [10.8, 0.137, 12.2, 0.47, 5.9], "100 to 120": [7.8, 0.098, 6.3, 0.36, 6.8], "120 to 140": [5.2, 0.06, 2.6, 0.24, 5.9], "140 to 160": [5.3, 0.04, 1.7, 0.19, 6.0], "160 to 180": [5.9, 0.042, 2.0, 0.19, 10.2], "180 to 200": [6.8, 0.037, 2.0, 0.16, 10.5], "200 to 220": [7.1, 0.031, 1.7, 0.16, 12.3], "220 to 240": [5.5, 0.025, 1.1, 0.14, 10.1], "240 to 260": [5.5, 0.019, 0.8, 0.11, 8.4], "260 to 280": [4.9, 0.016, 0.6, 0.1, 6.8], "280 to 300": [2.8, 0.008, 0.2, 0.06, 4.0], "300 to 320": [0.5, 0.001, 0.0, 0.03, 0.5]}}, "dielectric_response": {"method": "Perturbation theory in r²SCAN+rVV10 by our DFT code, on one shifted k-point, with the ions' part from the harmonic modes at Γ. One soft mode can dominate that part in a cell, so these are medians over cells 2, 3, 4 and 6.", "known_error": "These weren't checked against measurements, and defect levels in a quenched cell's gap can inflate them. In 99 chalcogenide cells the electronic constant was a median 6% above that of a method in VASP, and the static one 9%. In cells 2, 3, 4 and 6, the program warned that the k-points may be too few for this response.", "electronic_dielectric_constant": 13.2, "static_dielectric_constant": 28.4, "mean_born_charges_e": {"Ge": 1.78, "Sb": 1.27, "Se": -2.05}}, "run_times": ["r²SCAN+rVV10 relaxation, perturbation theory and Allen–Feldman sums in our DFT code, 2 runs (97 atoms): 871 to 924 s each on 16 vCPUs (AMD EPYC).", "r²SCAN+rVV10 relaxation, perturbation theory with a field and Allen–Feldman sums in our DFT code, 4 runs (97 to 103 atoms): 940 to 1,251 s each on 16 vCPUs (AMD EPYC)."]}